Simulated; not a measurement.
{"formula": "GdMn2O5", "space_group": "Pbam", "property": "lattice thermal conductivity", "of": {"temperature_K": 300}, "method": {"name": "the phonons' Boltzmann equation with three-phonon, four-phonon and isotope scattering but none by spins, and wave-like tunnelling between branches, on forces from r²SCAN+U", "program": "The DFT code, phono3py 4.13 and FourPhonon 1.3, with our own scripts for the force constants", "known_error": "In our test of r²SCAN near 300 K on 44 crystals that are bonded in three dimensions, it lay typically 13% above single crystals' measured values and 50% above polycrystals', and one in ten was off by a factor of 2. None of those was a metal or a magnet, or held hydrogen."}, "notes": ["The conductivity is a mean over directions, for the perfect lattice as it is at 0 K, whether or not that survives to this temperature.", "The force constants were fitted to the forces in 22 randomly displaced supercells, with Born charges found by perturbation theory with PBEsol+U, on the crystal as relaxed in that, with a U of 3.9 eV on Mn.", "The strongest bonds set the cubic forces' share, which says little of a loosely held atom.", "The carriers' medians are weighted by the heat that each mode carries, and that of the free path needn't be the product of the other two. These medians follow whichever modes still carry the heat, so more scattering can raise them.", "Branches are counted from the lowest at each wavevector.", "The phonons' mesh has 175 wavevectors, and a listed mode's share of the heat is that of all its equivalent wavevectors together. The modes nearest Γ also stand for the longer waves that the mesh misses, so their shares, and those of the lowest frequencies, depend on the mesh.", "Tunnelling between branches is in the conductivity, and is left out of the shares of the heat and of the medians.", "The crystal is taken as perfectly ordered, and any mixing of its elements on one kind of site, as in a solid solution, would usually lower the conductivity, and greatly if their masses differ widely.", "An element's sites are numbered in the order in which the structure lists them.", "The heat capacity and the diffusivity too are the vibrations' alone.", "Wavevectors q are in the reciprocal axes of the conventional cell.", "The remaining notes are on the crystal's structure and ground state.", "In our tests on oxides, the gap in r²SCAN with a U missed measured ones by 0.5 eV on average, and was about as often too wide as too narrow.", "r²SCAN+U can choose the wrong magnetic order, or give one to a crystal that really has none."], "structure": {"cell": {"a": 7.352, "b": 8.552, "c": 5.701}, "sites": [["Gd", "4g", 0.1388, 0.3281, 0], ["Mn", "4e", 0, 0, 0.2558], ["Mn", "4h", 0.0881, 0.6501, 0.5], ["O", "4f", 0, 0.5, 0.2741], ["O", "4g", 0.1605, 0.0542, 0], ["O", "4h", 0.1513, 0.0657, 0.5], ["O", "8i", 0.1029, 0.7943, 0.2454]], "relaxed_in": "r²SCAN+U (U = 1.7 eV on Mn)", "starting_structure": "a measured one from the Crystallography Open Database"}, "values": {"conductivity_W_per_m_K": 11, "conductivity_by_axis_W_per_m_K": {"a": 9.1, "b": 12, "c": 14}, "isotopically_pure_conductivity_W_per_m_K": 12, "conductivity_in_100_nm_grains_W_per_m_K": 5.9, "conductivity_by_axis_within_one_100_nm_grain_W_per_m_K": {"a": 4.3, "b": 6.1, "c": 7.3}, "frequency_below_which_heat_is_carried_in_100_nm_grains_cm-1": {"50%": 85, "90%": 278}, "percent_of_heat_by_the_lowest_three_branches_in_100_nm_grains": 59, "lattice_thermal_diffusivity_mm2_per_s": 4.1, "isochoric_heat_capacity_MJ_per_m3_K": 2.75, "heat_carriers": {"median_free_path_nm": 110, "median_speed_km_per_s": 3.3, "median_lifetime_ps": 24, "percent_of_heat_capacity_that_carries_half_the_heat": 0.49}, "frequency_below_which_heat_is_carried_cm-1": {"50%": 64, "90%": 188}, "percent_of_heat_by_frequency_cm-1": {"0 to 50": 30, "50 to 100": 49, "100 to 150": 8, "150 to 200": 6, "200 to 250": 2, "250 to 300": 1, "over 300": 4}, "percent_of_heat_by_branch": {"1": 28, "2": 24, "3": 26, "4": 2, "5": 2, "6": 0, "7 to 96": 19}, "modes_that_carry_the_most_heat": [{"branch": 3, "at": "q = (0, 0, 1/7)", "equivalent_wavevectors": 2, "frequency_cm-1": 60, "speed_km_per_s": 6.8, "lifetime_ps": 54, "percent_of_heat": 5.5}, {"branch": 3, "at": "q = (0, 1/5, 0)", "equivalent_wavevectors": 2, "frequency_cm-1": 58, "speed_km_per_s": 7.0, "lifetime_ps": 36, "percent_of_heat": 3.5}, {"branch": 3, "at": "q = (1/5, 1/5, 0)", "equivalent_wavevectors": 4, "frequency_cm-1": 75, "speed_km_per_s": 5.9, "lifetime_ps": 26, "percent_of_heat": 3.4}, {"branch": 3, "at": "q = (1/5, 0, 0)", "equivalent_wavevectors": 2, "frequency_cm-1": 51, "speed_km_per_s": 5.4, "lifetime_ps": 47, "percent_of_heat": 3.3}, {"branch": 1, "at": "q = (0, 0, 1/7)", "equivalent_wavevectors": 2, "frequency_cm-1": 29, "speed_km_per_s": 3.5, "lifetime_ps": 120, "percent_of_heat": 3.3}, {"branch": 1, "at": "q = (1/5, 0, 1/7)", "equivalent_wavevectors": 4, "frequency_cm-1": 41, "speed_km_per_s": 3.1, "lifetime_ps": 82, "percent_of_heat": 3.0}, {"branch": 2, "at": "q = (1/5, 0, 0)", "equivalent_wavevectors": 2, "frequency_cm-1": 31, "speed_km_per_s": 3.3, "lifetime_ps": 110, "percent_of_heat": 2.9}, {"branch": 3, "at": "q = (1/5, 0, 1/7)", "equivalent_wavevectors": 4, "frequency_cm-1": 78, "speed_km_per_s": 5.8, "lifetime_ps": 21, "percent_of_heat": 2.7}], "heat_capacity_weighted_anharmonic_linewidth_percent_of_frequency": 1.0, "cubic_forces_at_classical_thermal_displacements_percent_of_harmonic": 14, "four_phonon_percent_of_heat_carrying_phonons_scattering": 2, "tunnelling_percent_of_conductivity": 3}, "ground_state": {"method": "r²SCAN+U", "program": "dft", "energy_above_hull_meV_per_atom": 0, "magnetic_order": "antiferromagnetic"}, "notes_on_the_results": {"notes": ["The forces are those of the antiferromagnetic state that was calculated, at 0 K. Its spins or orbitals then have less symmetry than the crystal, so the fit averages the force constants over their domains, and misses the harmonic forces by 0.4%. Heat that the spins carry is left out, and so is their scattering of phonons. That scattering would lower the lattice's part, above all where the spins are disordered. In our test at 300 K, MnF₂, MnO and MnTe, and NiO and Fe₂O₃ with a U, came out at 0.7 to 1.4 times their measured conductivities, but Cr₂O₃ at 3.4 times.", "The conductivity would be 2% higher without four-phonon scattering, and unchanged in the relaxation-time approximation.", "Our own correction for the longest sound waves, which phono3py's mesh samples poorly, gives 20% of the conductivity.", "The grains' walls are taken to scatter every phonon. The conductivity in grains includes 0.37 W/(m K) of tunnelling, which was calculated again with the walls' scattering added to the modes' widths. The values by axis within one grain include tunnelling.", "Tunnelling isn't calculated again for the mean values without four-phonon scattering and with one isotope of each element, but is held at 0.37 W/(m K).", "By the fitted force constants, the lowest optical mode at Γ is 99 cm⁻¹, moving the atoms mostly along a, with 55% of its kinetic energy on Gd, 23% on Mn (18% on Mn1) and 23% on O; and the lowest mode of the waves that double the cell, at q = (0, 1/2, 0), is 63 cm⁻¹, moving the atoms mostly along a, with 53% of its kinetic energy on Gd, 26% on Mn (13% on Mn1 and 12% on Mn2) and 21% on O. A mode can be low because its atoms are heavy, so these shares needn't show which atom is held most loosely.", "A separate calculation of its harmonic spectrum, by frozen waves, found no imaginary mode at its own wavevectors."]}, "run_times": {"this_property": ["Drawing of randomly displaced supercells: 6 s on 4 vCPUs (Intel Xeon).", "r²SCAN+U single point, 24 runs (spin-polarised): from 2.1 min (192 atoms, 3 k-points) to 11 min (256 atoms, 4 k-points) on 16 vCPUs, summing to 2.3 h.", "r²SCAN+U single point, 2 runs (320 atoms, 8 k-points, spin-polarised): 13 to 28 min each on 32 vCPUs (Intel Xeon).", "PBEsol+U single point, 2 runs (64 atoms, 12 k-points, spin-polarised): 60 to 78 s each on 4 vCPUs.", "PBEsol+U single point (64 atoms, 64 k-points, spin-polarised): 67 s on 16 vCPUs (AMD EPYC).", "PBEsol+U search for the lowest filling of the orbitals (64 atoms, 6 k-points, spin-polarised, light settings): 2.3 min on 4 vCPUs (AMD EPYC).", "PBEsol+U relaxation (64 atoms, 12 k-points, spin-polarised, 6 steps): 41 s on 16 vCPUs (AMD EPYC).", "PBEsol+U single point with band energies, 2 runs (64 atoms, 64 k-points, spin-polarised): 1.8 min (bands at 23 k-points) and 2.1 min (bands at 33 k-points) on 16 vCPUs.", "PBEsol+U DFPT permittivity and Born charges with their ground state (64 atoms, 24 k-points, further k-points of its own for the field's response, spin-polarised): 2.4 min on 16 vCPUs (AMD EPYC).", "phono3py and FourPhonon, phonon Boltzmann transport with three-phonon scattering and randomly sampled four-phonon processes, after a fit of force constants to given forces (32 atoms, 175 three-phonon q-points): 6.5 min on 16 vCPUs (AMD EPYC).", "Together these used 62 vCPU-hours."]}}